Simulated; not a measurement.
{"formula": "Ta5MnRu6", "space_group": "Immm", "property": "Mössbauer parameters", "of": {"nucleus": "99Ru"}, "method": {"name": "r²SCAN", "program": "dft", "known_error": "In our tests its isomer shifts missed 11 measured ones by 0.06 mm/s on average, of a range of 1.9."}, "notes": ["The parameters are for atoms at rest. Velocities are for the γ ray of 89.4 keV. The coupling is eQVzz, for the excited level's tabulated quadrupole moment Q of +231 mb (Stone, IAEA, INDC(NDS)-0833, 2021). A site's number counts its element's sites in the structure's order.", "The hyperfine field rests on the calculated magnetic order, leaves out its orbital and dipolar parts, which can be as large, and isn't given as a value. In our tests on two oxides, with parallel spins, it was 0.9 and 2.9 times the measured one.", "The isomer shift is against Ru metal, from the density at the nucleus by a straight line that is fitted to the measured shifts of 11 sites. Four of those are complex ions, which we calculated in salts of our own choice. We haven't compared this nucleus's calculated couplings with measured ones.", "Spin–orbit coupling is left out, which can move the gradients at and beside Ta. In our tests it moved some heavy elements' by next to nothing, and Bi's in Bi₂Se₃ by over half.", "The gradients are those of the magnetic state, whose order, uneven filling of the orbitals or slight distortion can give a site a gradient or an asymmetry that the structure's symmetry forbids.", "The remaining notes are on the crystal's structure and ground state.", "r²SCAN can give a metal moments that are too large, or that the real one lacks, and can choose the wrong order."], "structure": {"cell": {"a": 4.448, "b": 6.255, "c": 13.325}, "sites": [["Ta", "2a", 0, 0, 0], ["Ta", "4i", 0, 0, 0.337], ["Ta", "4j", 0.5, 0, 0.1652], ["Mn", "2d", 0.5, 0, 0.5], ["Ru", "4h", 0, 0.2514, 0.5], ["Ru", "8l", 0, 0.2492, 0.1686]], "relaxed_in": "r²SCAN", "starting_structure": "a calculated one from the Alexandria database"}, "values": {"sites": {"Ru1": {"isomer_shift_mm_per_s": -0.09, "quadrupole_coupling_mm_per_s": 0.19, "Vzz_1e21_V_per_m2": 2.41, "asymmetry": 0.41, "Vzz_axis": "along c", "contact_hyperfine_field_T": null}, "Ru2": {"isomer_shift_mm_per_s": -0.06, "quadrupole_coupling_mm_per_s": -0.12, "Vzz_1e21_V_per_m2": -1.5, "asymmetry": 0.21, "Vzz_axis": "along its bonds to Mn and Ta", "contact_hyperfine_field_T": null}}, "mean_isomer_shift_mm_per_s": -0.07}, "ground_state": {"method": "r²SCAN", "program": "dft", "energy_above_hull_meV_per_atom": 20, "magnetic_order": "ferromagnetic"}, "notes_on_the_results": {"notes": ["At Ru1 the calculation gives a contact hyperfine field of −15.6 T, counted as positive along the crystal's net spin moment.", "At Ru2 the calculation gives a contact hyperfine field of −8.6 T, counted as positive along the crystal's net spin moment.", "By Löwdin's projections, Ru1's d orbitals hold 7.40 electrons, and dxy + dx²−y² − (dxz + dyz)/2 − dz² is +0.05, with z along the axis of Vzz; Ru2's d orbitals hold 7.36 electrons, and dxy + dx²−y² − (dxz + dyz)/2 − dz² is −0.05, with z along the axis of Vzz. These counts move charge from anions to cations, so they compare only between sites with like neighbours, and to about 0.03 electron. A positive imbalance makes Vzz more positive, but uneven p orbitals, which aren't counted, often outweigh it."]}, "run_times": {"this_property": ["r²SCAN single point with electric field gradients, 2 runs (12 atoms, spin-polarised): 32 s (480 k-points) and 73 s (1,080 k-points) on 16 vCPUs (AMD EPYC).", "r²SCAN single point (12 atoms, 480 k-points, spin-polarised): 53 s on 16 vCPUs (AMD EPYC).", "Together these used 42 vCPU-minutes."]}}